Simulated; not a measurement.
{"material": "amorphous Ta₅₉La₄₁ oxide", "family": "amorphous high-κ oxides", "design": {"base": "Ta", "second": "La", "second_percent": 41, "third": null, "third_percent": 0, "fourth": null, "fourth_percent": 0, "nitrogen": 0}, "nominal_atomic_percent": {"La": 13.27, "O": 67.64, "Ta": 19.09}, "method": "One cell of this glass, which learned potentials quenched from the melt and DFT then relaxed. One cell's values scatter about the glass's. Springs kept the hot anions from pairing. So fast a quench leaves more disorder than a real glass has, and the composition may really crystallise or unmix. VASP then calculated the cells in r²SCAN+rVV10 at one k-point, without spin. A cell counts as relaxed if no force is over 0.15 eV/Å. A learned potential proposes how the ions follow a strain or a field, and directions in which it slides are pinned. That can leave one cell's modulus a fifth too high. The moduli are Voigt's averages, an upper bound. Neighbours are counted within 1.32 times the cation's usual distance to its three nearest anions, and their means are over the cations. The mean bond length averages each kind of bond's median. The formation energy is from the elements' crystals and molecules, whose runs had their own cutoff and k-meshes, with no correction. The electrons' responses are plain r²SCAN's. The spectrum is of independent electrons on a finer mesh, with the empty bands raised by HSE06's shift. Tauc's line is fitted where α is 30,000 to 200,000 per cm, and no gap is given where it ends well below the cells' lowest transitions. The index is at 633 nm, from ε∞ in a finite field, with that spectrum's dispersion.", "check_against_measurements": {"summary": "Against measurements on dense films and bulk glasses of oxides and oxynitrides, this method's mean error, and its root-mean-square error in a change, were: density 1% low and 5% (45 cases); Young's modulus 18% low and 21% (29 cases); index 1% high and 3% (34 cases); dielectric constant κ 3% low and 37% (76 cases); Tauc gap 13% low and 23% (31 cases, and 1 with no value). Over amorphous materials of all sorts, they were 1% high and 2% for 50 bond lengths, and 1% high and 13% for 53 coordination numbers. No formation energy or thermal conductivity was compared.", "properties": {"density": {"bar": "met", "least_change_taken_as_resolved": "12%"}, "Young's modulus": {"bar": "missed, with an error in a change of 21% (23% among films), against a bar of 11% and 64% for predicting no change", "least_change_taken_as_resolved": "26%"}, "refractive index": {"bar": "missed, with an error in a change of 4.1% among films, against a bar of 3.5% and 19% for predicting no change", "least_change_taken_as_resolved": "7%"}, "dielectric constant κ": {"bar": "missed, with an error in a change of 37% (45% among films), against a bar of 15% and 90% for predicting no change", "least_change_taken_as_resolved": "57%"}, "Tauc gap": {"bar": "missed, with an error in a change of 23%, against a bar of 9% and 39% for predicting no change", "least_change_taken_as_resolved": "26%"}, "mean bond length": {"bar": "missed, with an error in a change of 2.7% among films, against a bar of 2% and 22% for predicting no change", "least_change_taken_as_resolved": "4%"}, "mean coordination number": {"bar": "missed, with an error in a change of 13% (15% among films), against a bar of 10% and 69% for predicting no change", "least_change_taken_as_resolved": "17%"}}}, "known_limit": "In the comparison with measurements, five of nine films with much La or Zr had a calculated κ of 1.6 to 1.8 times the measured one, though two of LaLuO₃ had a third too little. So a rise in κ that comes from adding either may not be real.", "atoms_in_the_cell": {"La": 13, "O": 67, "Ta": 19}, "density_g_per_cm3": 7.42, "youngs_modulus_gpa": 99.257, "mean_coordination": 6.594, "mean_bond_length_angstrom": 2.221, "formation_energy_ev_per_atom": -3.397, "static_dielectric_constant": 21.333, "refractive_index": 2.089, "tauc_gap_ev": 4.896, "bulk_modulus_gpa": 77.379, "shear_modulus_gpa": 38.585, "electronic_dielectric_constant": 4.212, "hse06_gap_between_levels_at_gamma_ev": 4.871, "failures": [], "structure_from_the_learned_potential": {"cubic_cell_side_angstrom": 11.298, "positions_angstrom": {"La": [[8.099, 7.779, 8.112], [4.037, 8.253, 7.566], [11.23, 6.725, 2.271], [7.526, 6.472, 0.649], [6.188, 5.424, 5.585], [0.406, 2.102, 4.676], [3.654, 0.51, 5.718], [3.271, 0.449, 9.987], [8.603, 0.051, 2.048], [9.941, 0.608, 9.859], [6.588, 2.314, 11.145], [8.256, 11.101, 6.371], [3.972, 5.755, 2.333]], "O": [[10.615, 10.708, 5.961], [9.5, 1.509, 7.574], [7.399, 3.388, 4.819], [1.303, 4.81, 11.011], [8.246, 4.854, 6.94], [1.744, 8.018, 8.694], [4.527, 9.522, 5.435], [1.677, 2.073, 10.408], [4.843, 3.087, 9.673], [3.899, 8.552, 2.552], [7.9, 3.985, 1.672], [3.786, 1.514, 7.834], [6.178, 7.679, 4.121], [8.672, 7.689, 2.29], [3.713, 8.015, 9.994], [2.041, 0.993, 1.487], [10.876, 8.892, 7.831], [5.166, 9.955, 11.126], [1.782, 5.718, 3.324], [0.371, 11.217, 3.437], [3.399, 5.543, 9.409], [1.985, 3.679, 5.58], [6.33, 5.032, 10.458], [10.23, 3.624, 6.159], [2.578, 1.594, 3.891], [0.662, 11.174, 9.019], [0.399, 3.181, 1.928], [2.602, 7.034, 0.675], [5.814, 0.676, 9.4], [0.322, 6.025, 5.566], [7.49, 8.506, 10.477], [5.792, 6.422, 7.92], [8.974, 6.309, 9.851], [0.752, 8.953, 2.683], [4.528, 1.288, 0.641], [8.373, 10.419, 8.652], [10.062, 5.1, 0.76], [9.527, 2.051, 3.249], [0.194, 7.096, 10.971], [2.382, 6.642, 6.698], [10.112, 4.812, 3.616], [10.83, 10.838, 0.681], [2.806, 10.265, 7.576], [9.484, 2.149, 0.496], [0.559, 5.908, 8.76], [6.072, 5.056, 2.975], [1.069, 8.854, 5.813], [9.246, 10.037, 3.955], [5.36, 3.895, 7.337], [7.951, 8.847, 5.963], [4.91, 2.698, 3.475], [1.385, 0.687, 6.283], [7.446, 2.754, 8.694], [10.243, 7.843, 4.337], [5.342, 7.243, 0.899], [6.929, 1.608, 2.149], [6.948, 9.848, 3.241], [9.941, 6.659, 7.054], [3.305, 3.479, 1.473], [10.099, 3.777, 9.296], [4.508, 11.164, 3.229], [8.222, 6.376, 4.827], [6.126, 1.058, 6.468], [5.991, 9.36, 8.342], [7.826, 0.099, 11.079], [4.018, 5.722, 4.743], [2.436, 9.852, 0.523]], "Ta": [[3.842, 1.479, 2.434], [1.708, 3.193, 0.56], [2.037, 6.767, 10.127], [4.047, 8.57, 0.477], [9.758, 5.369, 5.461], [9.056, 3.334, 7.809], [0.481, 7.304, 7.251], [9.729, 3.341, 1.912], [5.171, 9.291, 3.714], [6.714, 3.269, 3.154], [5.569, 2.024, 7.977], [5.137, 4.922, 9.045], [8.156, 8.258, 4.062], [1.063, 10.629, 1.647], [11.106, 9.568, 4.449], [0.911, 10.454, 7.336], [2.2, 5.424, 5.181], [10.568, 5.524, 10.24], [6.791, 10.139, 9.891]]}}, "structure_relaxed_by_dft": {"cubic_cell_side_angstrom": 11.223, "positions_angstrom": {"La": [[7.956, 7.654, 8.028], [4.017, 8.21, 7.536], [0.085, 6.667, 2.137], [7.567, 6.495, 0.537], [6.161, 5.312, 5.585], [0.384, 2.141, 4.643], [3.671, 0.554, 5.623], [3.213, 0.517, 9.909], [8.589, 0.04, 1.999], [9.854, 0.796, 9.747], [6.559, 2.356, 11.129], [8.18, 10.995, 6.248], [4.095, 5.78, 2.423]], "O": [[10.561, 10.659, 5.876], [9.475, 1.539, 7.311], [7.383, 3.172, 5.14], [1.21, 4.769, 11.094], [8.25, 5.01, 6.91], [1.749, 7.943, 8.722], [4.506, 9.432, 5.414], [1.694, 2.196, 10.354], [4.817, 3.015, 9.625], [3.803, 8.39, 2.542], [7.713, 3.957, 1.761], [3.752, 1.523, 7.74], [6.117, 7.535, 3.883], [8.634, 7.773, 2.167], [3.735, 7.847, 9.973], [2.027, 1.029, 1.407], [10.914, 8.952, 7.815], [5.18, 9.865, 11.061], [1.849, 5.653, 3.299], [0.261, 11.194, 3.334], [3.292, 5.374, 9.398], [2.026, 3.651, 5.546], [6.267, 4.966, 10.443], [10.193, 3.741, 6.033], [2.532, 1.604, 3.785], [0.665, 0.091, 8.919], [0.321, 3.062, 1.993], [2.561, 6.958, 0.735], [5.759, 0.648, 9.35], [0.386, 6.063, 5.516], [7.517, 8.453, 10.349], [5.718, 6.375, 7.912], [8.925, 6.178, 9.69], [0.745, 8.917, 2.637], [4.478, 1.33, 0.618], [8.325, 10.464, 8.557], [9.883, 5.08, 0.734], [9.081, 2.174, 3.286], [0.148, 7.019, 10.866], [2.39, 6.625, 6.712], [10.093, 4.835, 3.509], [10.76, 10.812, 0.576], [2.759, 10.206, 7.551], [9.367, 2.211, 0.512], [0.536, 5.823, 8.658], [5.935, 4.629, 3.29], [1.078, 8.802, 5.724], [9.168, 9.958, 3.925], [5.312, 3.858, 7.32], [7.849, 8.707, 5.873], [5.039, 2.273, 3.785], [1.409, 0.753, 6.163], [7.429, 2.705, 8.582], [10.149, 7.741, 4.289], [5.372, 7.199, 0.924], [6.788, 1.462, 2.127], [6.861, 9.838, 3.301], [9.905, 6.792, 6.93], [3.336, 3.477, 1.629], [10.037, 3.653, 9.15], [4.329, 10.942, 3.088], [8.132, 6.285, 4.635], [6.055, 0.959, 6.427], [5.986, 9.293, 8.256], [7.797, 0.131, 10.996], [4.029, 5.84, 4.805], [2.428, 9.783, 0.493]], "Ta": [[3.895, 1.472, 2.446], [1.723, 3.132, 0.702], [2.023, 6.665, 10.118], [4.033, 8.511, 0.496], [9.727, 5.508, 5.375], [8.984, 3.337, 7.607], [0.535, 7.329, 7.223], [9.582, 3.451, 1.934], [5.089, 9.187, 3.679], [6.842, 2.971, 3.386], [5.555, 1.978, 7.924], [5.061, 4.862, 9.027], [8.061, 8.191, 3.953], [1.043, 10.603, 1.585], [11.033, 9.483, 4.377], [0.893, 10.494, 7.276], [2.219, 5.409, 5.172], [10.515, 5.387, 10.106], [6.783, 10.111, 9.796]]}}, "run_times": ["melt and quench on the learned potential PET-MAD-S 1.6, 6 runs (98 to 99 atoms): 5,166 to 6,455 s each on 4 vCPUs (Intel Xeon).", "r²SCAN+rVV10 relaxation in VASP, 6 runs (98 to 99 atoms): 537 to 20,572 s each on 16 vCPUs (AMD EPYC, Intel Xeon).", "r²SCAN response to a field in VASP, 4 runs (99 atoms): 1,926 to 4,136 s each on 16 vCPUs (AMD EPYC).", "r²SCAN+rVV10 force constants in VASP, 4 runs (99 atoms): 919 to 2,140 s each on 16 vCPUs (AMD EPYC, Intel Xeon).", "r²SCAN+rVV10 elastic constants in VASP, 6 runs (98 to 99 atoms): 1,177 to 3,956 s each on 16 vCPUs (AMD EPYC, Intel Xeon).", "HSE06 levels in VASP, 4 runs (99 atoms): 327 to 465 s each on 16 vCPUs (AMD EPYC).", "r²SCAN optical spectrum in VASP, 4 runs (99 atoms): 550 to 1,857 s each on 16 vCPUs (AMD EPYC, Intel Xeon)."]}